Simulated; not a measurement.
{"formula": "SrMg3TiN4", "space_group": "I4_1/a", "property": "point defect", "of": {"defect": "Ti vacancy"}, "method": {"name": "HSE06 supercell at one k-point, with the atoms held where r²SCAN left them after a search in PBEsol, and corrected for its size", "program": "VASP 6.6.1, with our DFT code for the band gap and the permittivities, and pydefect 0.10.1 for the correction", "known_error": "This sort of defect wasn't checked systematically, but donors' levels deeper than 0.1 eV were 0.3 eV from measured ones on average, and anion vacancies' 0.5 eV; it binds localised holes less deeply than our study in r²SCAN, by up to 2 eV in the widest gaps."}, "notes": ["Charges from +4 to −4 were calculated, in a supercell of 72 atoms whose images lie 10.8 Å apart. There, at one mean-value k-point, away from Γ, VASP relaxed 71 defect structures with PBEsol, and then, with r²SCAN, the best at each charge that the defect held. A relaxation stops, often at its first step in the second functional, once it is predicted to gain under 4 meV more in the first or 8 meV in the second, and that gain is counted. One that runs out of steps may have up to 50 meV left. The size correction (after Kumagai and Oba) uses a static permittivity of 15 to 22 by axis.", "The remaining notes are on the crystal's structure and ground state.", "The gap in r²SCAN is typically 20 to 30% too narrow, by our tests."], "caution": "Some of these results are doubtful; see the notes after them.", "structure": {"origin_choice": 2, "cell": {"a": 11.845, "c": 13.731}, "sites": [["Sr", "16f", 0.2446, 0.0042, 0.3155], ["Mg", "16f", 0.0158, 0.4021, 0.8177], ["Mg", "16f", 0.023, 0.4083, 0.5596], ["Mg", "16f", 0.0237, 0.4078, 0.0626], ["Ti", "16f", 0.0273, 0.4205, 0.31], ["N", "16f", 0.0631, 0.0862, 0.4276], ["N", "16f", 0.0657, 0.0787, 0.1943], ["N", "16f", 0.0758, 0.0759, 0.6864], ["N", "16f", 0.0848, 0.0837, 0.9422]], "relaxed_in": "r²SCAN", "starting_structure": "a guess, made by putting other elements into another crystal's structure, and relaxing or resizing it with learned potentials"}, "values": {"host_band_gap_eV": 3.59, "stable_charges": null, "transition_levels": [{"charges": "+4/+3", "above_valence_band_eV": 0.19, "below_conduction_band_eV": 3.41}, {"charges": "+3/+2", "above_valence_band_eV": 1.01, "below_conduction_band_eV": 2.58}, {"charges": "+2/+1", "above_valence_band_eV": 1.92, "below_conduction_band_eV": 1.68}, {"charges": "+1/-2", "above_valence_band_eV": null, "below_conduction_band_eV": null}, {"charges": "-2/-3", "above_valence_band_eV": null, "below_conduction_band_eV": null}, {"charges": "-3/-4", "above_valence_band_eV": null, "below_conduction_band_eV": null}]}, "ground_state": {"method": "r²SCAN", "program": "our DFT code", "energy_above_hull_meV_per_atom": 0, "magnetic_order": "none"}, "notes_on_the_results": {"notes": ["VASP then ran HSE06 on ten of the defect's structures and on the perfect cell, with the atoms held. Those are the states that were stable in r²SCAN or might become so, and the hybrid hasn't tested any other charge. The valence-band top is the perfect cell's highest level, moved by r²SCAN's step from its k-point to the true top, and the gap of 3.6 eV is HSE06's by our DFT code.", "The study in r²SCAN has these doubts. The closed shell at a charge of 0 came out unstable beside a stable open one, from whose structure it wasn't started. So a lower form or spin of it may have been missed, and its energy and levels aren't settled. That charge may be the lowest in mid-gap, so the energy there isn't settled. The hybrid ran only on its structures, so a level beside a charge of 0 isn't settled here either.", "A hybrid can put a charge's structures and spins in another order than r²SCAN does, and tends to favour bonds between anions. So any other one that r²SCAN had relaxed was to be repeated too, if by r²SCAN's differences of energy it would come within 0.2 eV of being stable in HSE06, or within 0.8 eV where it has more such bonds than r²SCAN's choice. That added two runs, at a charge of +4 and +1, but none of them changes the stable states.", "The level (+4/+3) lies 0.19 eV above the valence-band top and 3.41 eV below the conduction-band bottom. (+3/+2) lies 1.01 eV above the valence-band top and 2.58 eV below the conduction-band bottom. (+2/+1) lies 1.92 eV above the valence-band top and 1.68 eV below the conduction-band bottom.", "At a charge of −4, its 4 nearest N (at first 1.93 Å away) move by 0.2 to 0.5 Å outwards. At a charge of −3, with one unpaired electron and 75% of the atoms' spin on one N, its 4 nearest N (at first 1.93 Å away) move by 0.2 to 0.5 Å outwards. At a charge of −2, with two unpaired electrons and 73% of the atoms' spin on two N, its 4 nearest N (at first 1.93 Å away) move by 0.1 to 0.4 Å outwards. At a charge of +1, with one unpaired electron, one N atom nearby moves 2.0 Å, into the empty site, and then has 2 N at 1.33 Å. At a charge of +2, one N atom nearby moves 2.4 Å, into the empty site, and then has 3 N at 1.35 to 1.39 Å.", "At a charge of +4, HSE06 leaves a force of 1.6 eV/Å, net of any in the perfect cell, on an atom, so that state might gain up to some tenths of an eV by relaxing.", "At a charge of −2 or above, the vacancy's holes can bond the anions around it in many ways. So further starting structures brought those anions together, or moved one towards the empty site. The most promising new structures, if any, were also relaxed in r²SCAN, and count where it finds them clearly lower. A still lower one isn't ruled out. That near the valence-band top, and at so high a charge, (+4/+3) may not lie in the gap at all, given the error of the correction for the cell's size.", "Each charge's spin was chosen at a k-point that splits degenerate levels, and in PBEsol unless another came close there, so a higher one may be the true one. At a charge of +2 it has in effect become N on Ti's site beside a vacancy of N. No barrier to that change was calculated, so a plain vacancy may persist, with other levels. Only the nearest neighbours are listed, so longer bonds may be left out.", "HSE06 often makes so wide a gap too narrow, by a few tenths of an eV or, in the widest, by over 2 eV, so levels may lie further from one edge or both than is given, and one just inside the true gap may be missed.", "Separate calculations, on this crystal or similar ones, suggest that, at a charge of −3 or −4, the vacancy may have a lower structure than this search found, in which an atom of another element has left its own site for the empty one. So the values that this is estimated to change most aren't given, and others may be off by some tenths of an eV. The other values and notes are for the structures that were found, which may persist behind a barrier that wasn't calculated."]}, "run_times": {"this_property": ["Our DFT code, r²SCAN single point (72 atoms, 16 k-points): 14 s on 16 vCPUs (Intel Xeon).", "Our DFT code, HSE06 single point with band energies (72 atoms, 2×2×2 k-mesh, bands at 2 k-points): 4.5 min on 32 vCPUs (Intel Xeon).", "Our DFT code, r²SCAN single point with band energies (72 atoms, 3×3×3 k-mesh, bands at 4 k-points): 13 s on 16 vCPUs (AMD EPYC).", "Our DFT code, r²SCAN DFPT Γ-point phonons, permittivity and Born charges with their ground state (72 atoms, 16 k-points, further k-points of its own for the field's response): 10 min on 16 vCPUs (Intel Xeon).", "pydefect, finite-size charge corrections, 88 runs: 2 to 4 s each on 4 vCPUs, summing to 3.5 min.", "Its runs, timed or not, include those on the perfect crystal, and the semilocal search for the defect's structures."]}}